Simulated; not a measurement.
{"formula": "KNdSiSe4", "space_group": "P2_1", "property": "relaxed structure and formation energy", "method": {"name": "r²SCAN+rVV10", "program": "our DFT code"}, "notes": ["A learned potential took the relaxation's first steps, and DFT finished it. No distortion of lower symmetry was looked for, except any that an order of spins or orbitals brings, so the crystal may be unstable against one.", "The hull is built from a list of measured and predicted phases of these elements, in the same method. Most of those were relaxed by a learned potential and then loosely by DFT, which in a few left the potential's cell as it was.", "A label such as Se1 counts that element's sites, in the structure's order.", "Our list of phases has no other structure of this formula, so none was compared.", "Nd is calculated as trivalent, with its 4f electrons held in the core, so their moment and levels are left out. Its PAW file is pslibrary's, regenerated with an added f projector that was set by agreement with VASP.", "Holding 4f in the core leaves false steps in formation energy from one lanthanide to the next. The energy above the hull mostly cancels these steps. A frozen 4f shell overstates the lanthanides' contraction. In our r²SCAN tests against measured cells, insulators' volumes were typically 2% too large with Pr or Nd and 1 to 2% too small with Dy to Tm, against 0.5% too large with Y, La or Lu.", "The gap in r²SCAN+rVV10 is usually too narrow, but the 4f levels that are left out, above all Pr's and Tb's, can really lie inside a wide gap, and make the real one narrower still."], "structure": {"cell": {"a": 6.747, "b": 6.956, "c": 8.858, "beta": 107.94}, "sites": [["K", "2a", 0.2357, 0, 0.4354], ["Nd", "2a", 0.2706, 0.0094, 0.948], ["Si", "2a", 0.2843, 0.4782, 0.1846], ["Se", "2a", 0.0884, 0.4768, 0.348], ["Se", "2a", 0.0888, 0.4332, 0.9276], ["Se", "2a", 0.4734, 0.7396, 0.765], ["Se", "2a", 0.4854, 0.747, 0.2202]], "relaxed_in": "r²SCAN+rVV10", "before_relaxation": {"source": "a guess, made by putting other elements into another crystal's structure, and relaxing or resizing it with learned potentials", "space_group": "P2_1", "cell": {"a": 6.812, "b": 7.017, "c": 9.091, "beta": 107.68}, "sites": [["K", "2a", 0.2382, 0, 0.4354], ["Nd", "2a", 0.2717, 0.012, 0.95], ["Si", "2a", 0.281, 0.477, 0.1779], ["Se", "2a", 0.0834, 0.4755, 0.3365], ["Se", "2a", 0.0851, 0.4241, 0.9302], ["Se", "2a", 0.4743, 0.7434, 0.772], ["Se", "2a", 0.4792, 0.7455, 0.2108]]}}, "values": {"formation_energy_eV_per_atom": -1.447, "energy_above_hull_meV_per_atom": 0, "band_gap_eV": 2.46, "gap_is_direct": false, "least_direct_gap_eV": 2.53, "density_g_per_cm3": 4.43, "volume_Å3_per_atom": 28.25, "magnetic_order_without_4f_moments": "none", "dimensions_of_bonding": 3, "is_polar": true, "nearest_neighbours_Å": {"Si–Se": 2.24, "Nd–Se": 2.98, "K–Se": 3.32}, "neighbours": {"K": "8 Se at 3.32 to 3.79 Å [1 more Se at 4.37 Å]", "Nd": "7 Se at 2.98 to 3.18 Å", "Si": "4 Se (1 at 2.24, 2 at 2.27 and 1 at 2.28 Å) [SiSe₄ tetrahedron, angles 102 to 114°]", "Se1": "1 Si at 2.24 Å, 1 Nd at 2.98 Å and 3 K (1 at 3.33, 1 at 3.48 and 1 at 3.79 Å)", "Se2": "1 Si at 2.27 Å, 2 Nd at 3.00 and 3.18 Å and 1 K at 3.32 Å", "Se3 and Se4": "1 Si at 2.27 to 2.28 Å, 2 Nd at 3.02 to 3.06 Å and 2 K at 3.39 to 3.50 Å"}, "shortest_distances_of_other_pairs_Å": {"Nd–Si": 3.55, "K–Si": 3.89}, "lowest_mixture_of_other_formulas": [{"formula": "K2Si2Se5", "space_group": "P2_1/c", "share_of_atoms": 0.643, "formation_energy_eV_per_atom": -0.95, "structure_is_by_analogy": true}, {"formula": "Nd2Se3", "space_group": "Pnma", "share_of_atoms": 0.357, "formation_energy_eV_per_atom": -2.229, "structure_is_by_analogy": true}], "energy_above_that_mixture_meV_per_atom": -40}, "notes_on_the_results": {"notes": ["Through its 7 Se, Nd shares edges with 2 Nd and 3 Si, and corners with 2 Nd and 1 Si. Through its 4 Se, Si shares edges with 3 Nd, and a corner with 1 Nd. That count leaves out K.", "The formation energy is relative to bcc K, double hcp Nd, diamond Si and trigonal Se.", "No moments survive from a start with parallel spins.", "The band gap is indirect, from Γ to a point near k = (0.45, 0, −0.19). The least direct gap lies at the zone-boundary point k = (0.5, 0, −0.5). Here k is in the reciprocal axes of the conventional cell."], "on_the_method": {"known_error": "On compounds with a large volume per atom in our tests, it missed measured formation enthalpies by 0.06 eV per atom and volumes by 1.7% on average. Its competing phases and elements may have used any of our builds. Put on one zero, their energies agreed within 0.13 meV per atom in nine of ten, but about one magnetic run in fifty ended in another state."}}, "run_times": {"relaxation_and_ground_state": ["The learned potential PET-OMat, first guess at the structure, which DFT may not use (14 atoms): 9 s on 4 vCPUs (AMD EPYC).", "Our DFT code, r²SCAN+rVV10 single point (14 atoms, 24 k-points, spin-polarised): 47 s on 4 vCPUs (Intel Xeon).", "Our DFT code, r²SCAN+rVV10 single point (14 atoms, 96 k-points): 14 s on 16 vCPUs (Intel Xeon).", "Our DFT code, r²SCAN+rVV10 relaxation (14 atoms, 24 k-points, 6 steps): 17 s on 16 vCPUs (Intel Xeon).", "Our DFT code, r²SCAN+rVV10 single point with band energies, 3 runs (14 atoms, 24 k-points): from 16 s (bands at 37 k-points) to 26 s (bands at 84 k-points) on 16 vCPUs (Intel Xeon), summing to 60 s.", "Together these used 28 vCPU-minutes."]}}